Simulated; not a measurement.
{"series": "A free film of polar orthorhombic (Pca2₁) ZrO2 with (100) faces, 2 layers of cations thick, at its crystal's own lattice, with both faces ended alike", "what_changes": "the ending", "about": "These values are gathered from the members' own records, and the series may have further members that aren't given here. A pair of members is compared in the methods that have both. The methods disagree on it if two put it in opposite orders, each by more than any stated margin, and it's otherwise too close to tell if one is within that margin. Signs are counted likewise. A percentage is null where the mean size is within the margin. Agreement between methods doesn't show that they're right.", "quantities": [{"quantity": "the film's gap, in eV", "methods_and_checks": [{"for": ["bare"], "about": "Single points, in VASP unless another code is named, on r²SCAN+rVV10 structures that the learned potential PET-MAD searched, at 0 K with static nuclei. One-shot HSE06 is HSE06's energy and levels on r²SCAN+rVV10's orbitals, without self-consistency. The crystals' ionisation energies in HSE06, one-shot or self-consistent, against 9 from photoemission on oxides and GaN: 7% off on average (our mark is 10%), and 3 are too large in size; the changes between them are 71% off (mark 50%), and 24 of 27 go the right way. This missed our marks. A search with twice the effort, from another seed, found a lower form, by over 0.02 J/m², in 0 of 40 bare films that keep their phase. The largest gain was 0.00 J/m², or 0% of their mean surface energy. The records give the forms so found, but a film with no such start may have missed as much. One-shot gaps are wider than self-consistent ones by 10% in TiO2, 32% in CeO2, and within 5% of them in our other compounds that had both."}, {"for": ["2 × (H2O taken up) on each face"], "about": "Single points, in VASP unless another code is named, on r²SCAN+rVV10 structures that the learned potential PET-MAD searched, at 0 K with static nuclei. One-shot HSE06 is HSE06's energy and levels on r²SCAN+rVV10's orbitals, without self-consistency. The crystals' ionisation energies in HSE06, one-shot or self-consistent, against 9 from photoemission on oxides and GaN: 7% off on average (our mark is 10%), and 3 are too large in size; the changes between them are 71% off (mark 50%), and 24 of 27 go the right way. This missed our marks. A search with twice the effort, from another seed, found a lower form, by over 0.02 J/m², in 3 of 34 films with an ending or moved ions that keep their phase. The largest gain was 0.09 J/m², or 8% of their mean surface energy. The records give the forms so found, but a film with no such start may have missed as much. With hydrogen on the faces, the levels depend on which of several nearly tied arrangements is lowest. In 33 of our first 94 watered films with several forms, those within 0.1 eV of each other differed by over 0.5 eV in the vacuum's step, and by up to 1.9 eV, or 30% of an ionisation energy. One-shot gaps are wider than self-consistent ones by 10% in TiO2, 32% in CeO2, and within 5% of them in our other compounds that had both."}, {"for": ["2 × (O replaced by 2 F) on each face"], "about": "Single points, in VASP unless another code is named, on r²SCAN+rVV10 structures that the learned potential PET-MAD searched, at 0 K with static nuclei. One-shot HSE06 is HSE06's energy and levels on r²SCAN+rVV10's orbitals, without self-consistency. The crystals' ionisation energies in HSE06, one-shot or self-consistent, against 9 from photoemission on oxides and GaN: 7% off on average (our mark is 10%), and 3 are too large in size; the changes between them are 71% off (mark 50%), and 24 of 27 go the right way. This missed our marks. A search with twice the effort, from another seed, found a lower form, by over 0.02 J/m², in 3 of 34 films with an ending or moved ions that keep their phase. The largest gain was 0.09 J/m², or 8% of their mean surface energy. The records give the forms so found, but a film with no such start may have missed as much. One-shot gaps are wider than self-consistent ones by 10% in TiO2, 32% in CeO2, and within 5% of them in our other compounds that had both."}], "members": [{"member": "bare", "note": "It has left its phase, as it was cut.", "r²SCAN+rVV10": 4.18, "one-shot HSE06": 5.39, "HSE06": 5.28}, {"member": "2 × (H2O taken up) on each face", "note": "Its polar shift is only rough, and can be off by up to 40% of the crystal's. It's taken from its middle cations' bonded anions alone, as the film is too thin or too rearranged for their whole cages.", "r²SCAN+rVV10": 4.77, "one-shot HSE06": 6.01, "HSE06": 5.91}, {"member": "2 × (O replaced by 2 F) on each face", "note": "A film that we count as having left this phase is 0.22 J/m² lower in r²SCAN+rVV10. Any faces with which it leaves its phase are passed over, so its faces needn't be those that it has at other thicknesses. Its polar shift is only rough, and can be off by up to 40% of the crystal's. It's taken from its middle cations' bonded anions alone, as the film is too thin or too rearranged for their whole cages.", "r²SCAN+rVV10": 4.95, "one-shot HSE06": 6.23, "HSE06": 6.14}], "agreement": {"margin": 0.05, "all methods": {"on_each_member's_sign": {"agree": 3, "disagree": 0}, "on_each_pair's_order": {"agree": 3, "disagree": 0}}, "one-shot HSE06 against r²SCAN+rVV10": {"on_each_member's_sign": {"agree": 3, "disagree": 0}, "on_each_pair's_order": {"agree": 3, "disagree": 0}, "mean_difference": 1.24, "mean_absolute_difference_as_percent_of_the_mean_size": 26.8, "mean_absolute_difference_in_changes_between_members_as_percent_of_their_mean_size": 9.1}, "HSE06 against r²SCAN+rVV10": {"on_each_member's_sign": {"agree": 3, "disagree": 0}, "on_each_pair's_order": {"agree": 3, "disagree": 0}, "mean_difference": 1.14, "mean_absolute_difference_as_percent_of_the_mean_size": 24.7, "mean_absolute_difference_in_changes_between_members_as_percent_of_their_mean_size": 11.7}}}, {"quantity": "the crystal's ionisation energy through the film's faces, as their mean, in eV", "methods_and_checks": [{"for": ["bare"], "about": "Single points, in VASP unless another code is named, on r²SCAN+rVV10 structures that the learned potential PET-MAD searched, at 0 K with static nuclei. One-shot HSE06 is HSE06's energy and levels on r²SCAN+rVV10's orbitals, without self-consistency. The crystals' ionisation energies in HSE06, one-shot or self-consistent, against 9 from photoemission on oxides and GaN: 7% off on average (our mark is 10%), and 3 are too large in size; the changes between them are 71% off (mark 50%), and 24 of 27 go the right way. This missed our marks. A search with twice the effort, from another seed, found a lower form, by over 0.02 J/m², in 0 of 40 bare films that keep their phase. The largest gain was 0.00 J/m², or 0% of their mean surface energy. The records give the forms so found, but a film with no such start may have missed as much. One-shot gaps are wider than self-consistent ones by 10% in TiO2, 32% in CeO2, and within 5% of them in our other compounds that had both."}, {"for": ["2 × (H2O taken up) on each face"], "about": "Single points, in VASP unless another code is named, on r²SCAN+rVV10 structures that the learned potential PET-MAD searched, at 0 K with static nuclei. One-shot HSE06 is HSE06's energy and levels on r²SCAN+rVV10's orbitals, without self-consistency. The crystals' ionisation energies in HSE06, one-shot or self-consistent, against 9 from photoemission on oxides and GaN: 7% off on average (our mark is 10%), and 3 are too large in size; the changes between them are 71% off (mark 50%), and 24 of 27 go the right way. This missed our marks. A search with twice the effort, from another seed, found a lower form, by over 0.02 J/m², in 3 of 34 films with an ending or moved ions that keep their phase. The largest gain was 0.09 J/m², or 8% of their mean surface energy. The records give the forms so found, but a film with no such start may have missed as much. With hydrogen on the faces, the levels depend on which of several nearly tied arrangements is lowest. In 33 of our first 94 watered films with several forms, those within 0.1 eV of each other differed by over 0.5 eV in the vacuum's step, and by up to 1.9 eV, or 30% of an ionisation energy. One-shot gaps are wider than self-consistent ones by 10% in TiO2, 32% in CeO2, and within 5% of them in our other compounds that had both."}, {"for": ["2 × (O replaced by 2 F) on each face"], "about": "Single points, in VASP unless another code is named, on r²SCAN+rVV10 structures that the learned potential PET-MAD searched, at 0 K with static nuclei. One-shot HSE06 is HSE06's energy and levels on r²SCAN+rVV10's orbitals, without self-consistency. The crystals' ionisation energies in HSE06, one-shot or self-consistent, against 9 from photoemission on oxides and GaN: 7% off on average (our mark is 10%), and 3 are too large in size; the changes between them are 71% off (mark 50%), and 24 of 27 go the right way. This missed our marks. A search with twice the effort, from another seed, found a lower form, by over 0.02 J/m², in 3 of 34 films with an ending or moved ions that keep their phase. The largest gain was 0.09 J/m², or 8% of their mean surface energy. The records give the forms so found, but a film with no such start may have missed as much. One-shot gaps are wider than self-consistent ones by 10% in TiO2, 32% in CeO2, and within 5% of them in our other compounds that had both."}], "members": [{"member": "bare", "note": "It has left its phase, as it was cut."}, {"member": "2 × (H2O taken up) on each face", "note": "Its polar shift is only rough, and can be off by up to 40% of the crystal's. It's taken from its middle cations' bonded anions alone, as the film is too thin or too rearranged for their whole cages.", "r²SCAN+rVV10": 6.14, "one-shot HSE06": 6.89, "HSE06": 6.88}, {"member": "2 × (O replaced by 2 F) on each face", "note": "A film that we count as having left this phase is 0.22 J/m² lower in r²SCAN+rVV10. Any faces with which it leaves its phase are passed over, so its faces needn't be those that it has at other thicknesses. Its polar shift is only rough, and can be off by up to 40% of the crystal's. It's taken from its middle cations' bonded anions alone, as the film is too thin or too rearranged for their whole cages.", "r²SCAN+rVV10": 9.62, "one-shot HSE06": 10.36, "HSE06": 10.5}], "agreement": {"margin": 0.05, "all methods": {"on_each_member's_sign": {"agree": 2, "disagree": 0}, "on_each_pair's_order": {"agree": 1, "disagree": 0}}, "one-shot HSE06 against r²SCAN+rVV10": {"on_each_member's_sign": {"agree": 2, "disagree": 0}, "on_each_pair's_order": {"agree": 1, "disagree": 0}, "mean_difference": 0.745, "mean_absolute_difference_as_percent_of_the_mean_size": 9.5, "mean_absolute_difference_in_changes_between_members_as_percent_of_their_mean_size": 0.3}, "HSE06 against r²SCAN+rVV10": {"on_each_member's_sign": {"agree": 2, "disagree": 0}, "on_each_pair's_order": {"agree": 1, "disagree": 0}, "mean_difference": 0.81, "mean_absolute_difference_as_percent_of_the_mean_size": 10.3, "mean_absolute_difference_in_changes_between_members_as_percent_of_their_mean_size": 4.0}}}, {"quantity": "the mean surface stress, in N/m", "methods_and_checks": [{"for": ["bare"], "about": "Single points, in VASP unless another code is named, on r²SCAN+rVV10 structures that the learned potential PET-MAD searched, at 0 K with static nuclei. One-shot HSE06 is HSE06's energy and levels on r²SCAN+rVV10's orbitals, without self-consistency. It hasn't been checked against measurements. A search with twice the effort, from another seed, found a lower form, by over 0.02 J/m², in 0 of 40 bare films that keep their phase. The largest gain was 0.00 J/m², or 0% of their mean surface energy. The records give the forms so found, but a film with no such start may have missed as much."}, {"for": ["2 × (H2O taken up) on each face", "2 × (O replaced by 2 F) on each face"], "about": "Single points, in VASP unless another code is named, on r²SCAN+rVV10 structures that the learned potential PET-MAD searched, at 0 K with static nuclei. One-shot HSE06 is HSE06's energy and levels on r²SCAN+rVV10's orbitals, without self-consistency. It hasn't been checked against measurements. A search with twice the effort, from another seed, found a lower form, by over 0.02 J/m², in 3 of 34 films with an ending or moved ions that keep their phase. The largest gain was 0.09 J/m², or 8% of their mean surface energy. The records give the forms so found, but a film with no such start may have missed as much."}], "members": [{"member": "bare", "note": "It has left its phase, as it was cut."}, {"member": "2 × (H2O taken up) on each face", "note": "Its polar shift is only rough, and can be off by up to 40% of the crystal's. It's taken from its middle cations' bonded anions alone, as the film is too thin or too rearranged for their whole cages.", "r²SCAN+rVV10": -0.14}, {"member": "2 × (O replaced by 2 F) on each face", "note": "A film that we count as having left this phase is 0.22 J/m² lower in r²SCAN+rVV10. Any faces with which it leaves its phase are passed over, so its faces needn't be those that it has at other thicknesses. Its polar shift is only rough, and can be off by up to 40% of the crystal's. It's taken from its middle cations' bonded anions alone, as the film is too thin or too rearranged for their whole cages.", "r²SCAN+rVV10": 0.05}]}, {"quantity": "the polar shift in the film's middle, as a percentage of the crystal's", "methods_and_checks": [{"for": ["bare"], "about": "Single points, in VASP unless another code is named, on r²SCAN+rVV10 structures that the learned potential PET-MAD searched, at 0 K with static nuclei. One-shot HSE06 is HSE06's energy and levels on r²SCAN+rVV10's orbitals, without self-consistency. It hasn't been checked against measurements. A search with twice the effort, from another seed, found a lower form, by over 0.02 J/m², in 0 of 40 bare films that keep their phase. The largest gain was 0.00 J/m², or 0% of their mean surface energy. The records give the forms so found, but a film with no such start may have missed as much."}, {"for": ["2 × (H2O taken up) on each face"], "about": "Single points, in VASP unless another code is named, on r²SCAN+rVV10 structures that the learned potential PET-MAD searched, at 0 K with static nuclei. One-shot HSE06 is HSE06's energy and levels on r²SCAN+rVV10's orbitals, without self-consistency. It hasn't been checked against measurements. A search with twice the effort, from another seed, found a lower form, by over 0.02 J/m², in 3 of 34 films with an ending or moved ions that keep their phase. The largest gain was 0.09 J/m², or 8% of their mean surface energy. The records give the forms so found, but a film with no such start may have missed as much. With hydrogen on the faces, the levels depend on which of several nearly tied arrangements is lowest. In 33 of our first 94 watered films with several forms, those within 0.1 eV of each other differed by over 0.5 eV in the vacuum's step, and by up to 1.9 eV, or 30% of an ionisation energy."}, {"for": ["2 × (O replaced by 2 F) on each face"], "about": "Single points, in VASP unless another code is named, on r²SCAN+rVV10 structures that the learned potential PET-MAD searched, at 0 K with static nuclei. One-shot HSE06 is HSE06's energy and levels on r²SCAN+rVV10's orbitals, without self-consistency. It hasn't been checked against measurements. A search with twice the effort, from another seed, found a lower form, by over 0.02 J/m², in 3 of 34 films with an ending or moved ions that keep their phase. The largest gain was 0.09 J/m², or 8% of their mean surface energy. The records give the forms so found, but a film with no such start may have missed as much."}], "members": [{"member": "bare", "note": "It has left its phase, as it was cut."}, {"member": "2 × (H2O taken up) on each face", "note": "Its polar shift is only rough, and can be off by up to 40% of the crystal's. It's taken from its middle cations' bonded anions alone, as the film is too thin or too rearranged for their whole cages."}, {"member": "2 × (O replaced by 2 F) on each face", "note": "A film that we count as having left this phase is 0.22 J/m² lower in r²SCAN+rVV10. Any faces with which it leaves its phase are passed over, so its faces needn't be those that it has at other thicknesses. Its polar shift is only rough, and can be off by up to 40% of the crystal's. It's taken from its middle cations' bonded anions alone, as the film is too thin or too rearranged for their whole cages."}]}]}